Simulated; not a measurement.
{"formula": "Ba2YTaO6", "space_group": "I4/m", "property": "point defect", "of": {"defect": "O vacancy", "site": ["O", "4e", 0, 0, 0.2645]}, "method": {"name": "DD-RSH-CAM supercell at one k-point, with the atoms held where r²SCAN left them after a search in PBEsol, and corrected for its size", "program": "VASP 6.6.1, with our DFT code for the band gap and the permittivities, and pydefect 0.10.1 for the correction", "known_error": "Seven anion vacancies' levels were 0.2 eV from measured ones on average."}, "notes": ["The remaining notes are on the crystal's structure and ground state.", "In a wide-gap oxide of Ti, V, Nb, Ta, Mo or W, the gap in r²SCAN is typically 0 to 15% below the measured edge of absorption, by our tests."], "caution": "Some of these results are doubtful; see the notes after them.", "structure": {"cell": {"a": 5.965, "c": 8.48}, "sites": [["Ba", "4d", 0, 0.5, 0.25], ["Y", "2a", 0, 0, 0], ["Ta", "2b", 0, 0, 0.5], ["O", "4e", 0, 0, 0.2645], ["O", "8h", 0.2394, 0.29, 0]], "relaxed_in": "r²SCAN", "starting_structure": "a calculated one from the Materials Project"}, "values": {"host_band_gap_eV": 6.32, "stable_charges": [2, 1, 0], "further_charges_may_be_stable": true, "transition_levels": [{"charges": "+2/+1", "above_valence_band_eV": 4.26, "below_conduction_band_eV": 2.06}, {"charges": "+1/0", "above_valence_band_eV": 5.18, "below_conduction_band_eV": 1.14}]}, "ground_state": {"method": "r²SCAN", "program": "our DFT code", "energy_above_hull_meV_per_atom": 0, "magnetic_order": "none"}, "notes_on_the_results": {"notes": ["Charges from +2 to 0 were calculated, in a supercell of 60 atoms whose images lie 10.3 Å apart. There, at one mean-value k-point, away from Γ, VASP relaxed eight defect structures with PBEsol, and then, with r²SCAN, the best at each charge that the defect held. A relaxation stops, often at its first step in the second functional, once it is predicted to gain under 4 meV more in the first or 8 meV in the second, and that gain is counted. One that runs out of steps may have up to 50 meV left. The size correction (after Kumagai and Oba) uses a static permittivity of 34 to 36 by axis. Of two sites it is on the one that is lowest at a charge of +2, by 0.03 eV in PBEsol. Its other charges were started only there, and on another site its levels may differ.", "VASP then ran DD-RSH-CAM on three of the defect's structures and on the perfect cell, with the atoms held. Those are the states that were stable in r²SCAN or might become so, and the hybrid hasn't tested any other charge. The valence-band top is the perfect cell's highest level, moved by r²SCAN's step from its k-point to the true top, and the gap of 6.3 eV is DD-RSH-CAM's by our DFT code. These values leave out spin–orbit coupling, which narrows the ground state's gap by 0.07 eV. DD-RSH-CAM's share of exact exchange falls from 100% at short range to 24% at long range, which is the inverse of the crystal's electronic permittivity, and is half way between at 0.3 Å. Where a band edge is made of d levels whose shell isn't full, DD-RSH-CAM's gap can be far too wide: by 1 to 3 eV in the monoxides from MnO to NiO (Liu et al., 2020, J. Phys.: Condens. Matter 32, 015502). In our tests it is 0.7 eV too wide in TiO₂, whose shell is empty, and in LiCoO₂, whose cobalt has no moment, it is 6.5 eV where HSE06 gives 4.2.", "As the Fermi level rises through the gap, the defect's charge goes from +2 to +1, then 0. (+2/+1) lies 4.26 eV above the valence-band top and 2.06 eV below the conduction-band bottom. (+1/0) lies 5.18 eV above the valence-band top and 1.14 eV below the conduction-band bottom. No negative state was found to be stable in the gap.", "Counting from the valence-band top, the study from r²SCAN's energies, in HSE06's gap of 5.1 eV, has (+2/+1) at 3.50 eV; (+1/0) at 4.31 eV. That puts (+2/+1) 1.56 eV and (+1/0) 0.75 eV below HSE06's conduction-band bottom.", "At a charge of +2, its nearest Ta (at first 2.00 Å away) moves about 0.15 Å outwards, and its nearest Y (at first 2.24 Å away) moves about 0.15 Å outwards. At a charge of +1, with one unpaired electron and 46% of the atoms' spin on one Y and one Ta, its nearest Ta (at first 2.00 Å away) moves about 0.1 Å outwards, and its nearest Y (at first 2.24 Å away) moves about 0.05 Å outwards. At a charge of 0, its nearest Ta (at first 2.00 Å away) moves by under 0.05 Å on average, and its nearest Y (at first 2.24 Å away) moves about 0.05 Å inwards.", "No run was made at a negative charge, since the search stops where PBEsol shows no level of the defect's own for more electrons, so such a state isn't ruled out."]}, "run_times": {"this_property": ["Our DFT code, r²SCAN DFPT permittivity and Born charges with their ground state (10 atoms, 4×4×4 k-mesh, further k-points of its own for the field's response): 5 s on 16 vCPUs (AMD EPYC).", "Our DFT code, RPA@r²SCAN dielectric matrix at one q-point with its ground state (10 atoms, 4 k-points, 629 empty bands, 150 eV screening cutoff): 13 s on 16 vCPUs (Intel Xeon).", "Our DFT code, DD-RSH-CAM single point (10 atoms, 4×4×4 k-mesh): 28 s on 16 vCPUs (Intel Xeon).", "Our DFT code, DD-RSH-CAM's screened stand-in single point with band energies (10 atoms, 4×4×4 k-mesh, bands at 2 k-points): 34 s on 16 vCPUs (Intel Xeon).", "Our DFT code, HSE06 single point with band energies (10 atoms, 4×4×4 k-mesh, bands at 2 k-points): 33 s on 16 vCPUs (Intel Xeon).", "Our DFT code, r²SCAN single point with band energies (10 atoms, 5×5×5 k-mesh, bands at 4 k-points): 14 s on 4 vCPUs (Intel Xeon).", "Our DFT code, r²SCAN DFPT Γ-point phonons, permittivity and Born charges with their ground state (10 atoms, 4×4×4 k-mesh, further k-points of its own for the field's response): 20 s on 16 vCPUs (AMD EPYC).", "pydefect, finite-size charge corrections, 9 runs: 2 to 3 s each on 4 vCPUs, summing to 20 s.", "Its runs, timed or not, include those on the perfect crystal, and the semilocal search for the defect's structures."]}}